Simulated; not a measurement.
{"formula": "Sb2(PO4)3", "space_group": "R-3", "property": "Mössbauer parameters", "of": {"nucleus": "121Sb"}, "method": {"name": "r²SCAN", "program": "dft", "known_error": "In our tests its isomer shifts missed 16 measured ones by 0.5 mm/s on average, and its quadrupole couplings missed 83 measured ones of various elements, three of them Sb's, by 10% in the median."}, "notes": ["The parameters are for atoms at rest. Velocities are for the γ ray of 37.13 keV. The coupling is eQVzz, for the ground level's tabulated quadrupole moment Q of −543 mb (Stone, IAEA, INDC(NDS)-0833, 2021). A site's number counts its element's sites in the structure's order.", "The hyperfine field rests on the calculated magnetic order, leaves out its orbital and dipolar parts, and isn't given as a value. At Sb in Pd₂MnSb it was 15% too large (Phys. Rev. C 13, OSTI 7362589).", "The isomer shift is against InSb, from the density at the nucleus by a straight line that is fitted to the measured shifts of 16 sites. In our tests that line put InSb itself at +0.47 mm/s, and not at zero. How well it ranks similar crystals hasn't been tested.", "Spin–orbit coupling is left out, which can move the gradients at and beside Sb. In our tests it moved some heavy elements' by next to nothing, and Bi's in Bi₂Se₃ by over half.", "The gradients are those of the magnetic state, whose order, uneven filling of the orbitals or slight distortion can give a site a gradient or an asymmetry that the structure's symmetry forbids.", "The remaining notes are on the crystal's structure and ground state.", "r²SCAN can choose the wrong magnetic order, or give one to a crystal that really has none."], "caution": "The crystal's structure or ground state is in some doubt; see the notes after the results.", "structure": {"cell": {"a": 8.367, "c": 22.807}, "sites": [["Sb", "6c", 0, 0, 0.1416], ["Sb", "6c", 0, 0, 0.3456], ["P", "18f", 0.0042, 0.2983, 0.2512], ["O", "18f", 0.0265, 0.232, 0.1915], ["O", "18f", 0.0454, 0.836, 0.0842], ["O", "18f", 0.0822, 0.8624, 0.7037], ["O", "18f", 0.0851, 0.8655, 0.3946]], "relaxed_in": "r²SCAN", "starting_structure": "a calculated one from the Materials Project"}, "values": {"sites": {"Sb1": {"isomer_shift_mm_per_s": -2.87, "quadrupole_coupling_mm_per_s": 2.27, "Vzz_1e21_V_per_m2": -5.17, "asymmetry": 0, "Vzz_axis": "along c", "contact_hyperfine_field_T": null}, "Sb2": {"isomer_shift_mm_per_s": 9.69, "quadrupole_coupling_mm_per_s": 0.1, "Vzz_1e21_V_per_m2": -0.23, "asymmetry": 0, "Vzz_axis": "along c", "contact_hyperfine_field_T": null}}, "mean_isomer_shift_mm_per_s": 3.41}, "ground_state": {"method": "r²SCAN", "program": "dft", "energy_above_hull_meV_per_atom": 35, "magnetic_order": "ferromagnetic", "kind_of_order_is_decided_in_this_method": false}, "notes_on_the_results": {"notes": ["At Sb1 the calculation gives a contact hyperfine field of +907.3 T, counted as positive along the crystal's net spin moment.", "At Sb2 the calculation gives a contact hyperfine field of +8.8 T, counted as positive along the crystal's net spin moment.", "By Löwdin's projections, Sb1's valence shell holds 1.46 s and 1.56 p electrons, of which the p orbital along the axis of Vzz holds 0.54 electrons, and the two across it 0.51 each on average; Sb2's valence shell holds 0.91 s and 1.65 p electrons, of which the p orbital along the axis of Vzz holds 0.55 electrons, and the two across it 0.55 each on average. These counts move charge from anions to cations, so they compare only between sites with like neighbours, and to about 0.03 electron. In our tests an imbalance of under 0.2 electron followed the gradient poorly. In a few test crystals an s electron was worth about −19 mm/s of shift, and a p electron +1.", "The remaining notes are on the crystal's structure and ground state.", "The magnetic order is undecided, since the lowest states are too close to rank with confidence.", "The gap depends on the order: in r²SCAN and on the same k-points, another state, with opposed spins and no net moment, has a gap that is 0.14 eV wider.", "In r²SCAN, a gap as narrow as this crystal's is often half the real one, or less.", "By the formula's charges, its Sb has a partly filled s shell, so in the real crystal those ions may split into two valences, and have no moments. In our tests the lowest forms of BaBiO₃, SrBiO₃ and BiO₂ had two Bi sites and no moments."]}, "run_times": {"this_property": ["r²SCAN single point with electric field gradients (34 atoms, 128 k-points, spin-polarised): 61 s on 16 vCPUs (AMD EPYC).", "r²SCAN single point (34 atoms, 128 k-points, spin-polarised): 50 s on 16 vCPUs (AMD EPYC).", "Together these used 30 vCPU-minutes."]}}